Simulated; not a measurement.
{"formula": "Hf2NiPt5", "space_group": "Pbam", "property": "relaxed structure and formation energy", "method": {"name": "r²SCAN", "program": "our DFT code", "known_error": "On alloys and other crystals with few anions or none in our tests, it missed measured formation enthalpies by 0.05 eV per atom and volumes by 1.5% on average. Its competing phases and elements may have used any of our builds. Put on one zero, their energies agreed within 0.13 meV per atom in nine of ten, but about one magnetic run in fifty ended in another state."}, "notes": ["A learned potential took the relaxation's first steps, and DFT finished it. No distortion of lower symmetry was looked for, except any that an order of spins or orbitals brings, so the crystal may be unstable against one.", "The values with spin–orbit coupling rest on a further run, with no atom moved. All the others leave it out. In our tests on six compounds, our DFT code and VASP differed by 0.01 eV per atom on average in the coupling's effect on the formation energy.", "The hull is built from a list of measured and predicted phases of these elements, in the same method. Most of those were relaxed by a learned potential and then loosely by DFT, which in a few left the potential's cell as it was.", "In our tests the cohesive energies of 22 transition metals missed by 0.4 eV per atom on average, and a compound carries its elements' errors in proportion.", "The states at the Fermi level are averaged over about 0.1 eV.", "A label such as Pt1 counts that element's sites, in the structure's order.", "The formation energy is relative to hcp Hf, ferromagnetic fcc Ni and fcc Pt.", "Our list of phases has no other structure of this formula, so none was compared."], "values": {"formation_energy_eV_per_atom": -1.053, "energy_above_hull_meV_per_atom": 3, "cohesive_energy_eV_per_atom": 6.78, "band_gap_eV": 0.0, "states_at_fermi_level_per_eV_per_atom": 0.06, "unenhanced_sommerfeld_coefficient_mJ_per_K2_per_mol_of_atoms": 0.15, "density_g_per_cm3": 18.55, "volume_Å3_per_atom": 15.57, "magnetic_order": "none", "formation_energy_with_spin_orbit_eV_per_atom": -1.035, "band_gap_with_spin_orbit_eV": 0.0, "states_at_fermi_level_with_spin_orbit_per_eV_per_atom": 0.06, "dimensions_of_bonding": 3, "is_polar": false, "nearest_neighbours_Å": {"Hf–Pt": 2.73, "Ni–Pt": 2.76}, "neighbours": {"Hf": "10 Pt at 2.73 to 2.88 Å and 2 Ni at 2.78 Å [cuboctahedron]", "Ni": "8 Pt (4 at 2.76, 2 at 2.77 and 2 at 2.80 Å) and 4 Hf at 2.78 Å [cuboctahedron]", "Pt1": "4 Hf at 2.80 Å, 2 Ni at 2.80 Å and 6 Pt (4 at 2.80 and 2 at 2.83 Å) [cuboctahedron]", "Pt2": "4 Hf at 2.73 to 2.88 Å, 2 Ni at 2.76 Å and 6 Pt (4 at 2.80 and 2 at 2.85 Å) [cuboctahedron]", "Pt3": "1 Ni at 2.77 Å, 4 Hf (2 at 2.78 and 2 at 2.85 Å) and 7 Pt (4 at 2.80, 1 at 2.83 and 2 at 2.85 Å) [cuboctahedron]"}, "shortest_distances_of_other_pairs_Å": {"Hf–Hf": 3.91, "Ni–Ni": 3.96}, "lowest_mixture_of_other_formulas": [{"formula": "HfPt3", "space_group": "P6_3/mmc", "share_of_atoms": 0.5, "formation_energy_eV_per_atom": -1.15, "structure_is_from": "the Materials Project"}, {"formula": "HfNiPt2", "space_group": "P4/mmm", "share_of_atoms": 0.5, "formation_energy_eV_per_atom": -0.962, "structure_is_from": "OQMD"}], "energy_above_that_mixture_meV_per_atom": 3}, "structure": {"cell": {"a": 5.606, "b": 11.207, "c": 3.965}, "sites": [["Hf", "4g", 0.2478, 0.1227, 0], ["Ni", "2b", 0, 0, 0.5], ["Pt", "2d", 0, 0.5, 0.5], ["Pt", "4g", 0.2415, 0.8793, 0], ["Pt", "4h", 0.0048, 0.2473, 0.5]], "relaxed_in": "r²SCAN", "before_relaxation": {"source": "a calculated one from the Alexandria database", "space_group": "Pbam", "cell": {"a": 5.641, "b": 11.286, "c": 3.998}, "sites": [["Hf", "4g", 0.2481, 0.1228, 0], ["Ni", "2b", 0, 0, 0.5], ["Pt", "2d", 0, 0.5, 0.5], ["Pt", "4g", 0.2414, 0.8792, 0], ["Pt", "4h", 0.005, 0.2474, 0.5]]}}, "notes_on_the_results": {"notes": ["The relaxed crystal is itself among the listed phases, one from Alexandria.", "No lower state came from starting with parallel spins.", "Its electrons could fill whole bands, but these overlap the next by at least 1.05 eV."]}, "run_times": {"relaxation_and_ground_state": ["The learned potential PET-OMat, first guess at the structure, which DFT may not use (16 atoms): 7 s on 4 vCPUs (AMD EPYC).", "Our DFT code, r²SCAN single point, 2 runs (16 atoms): 36 s (140 k-points, light settings) and 74 s (32 k-points, spin-polarised) on 4 vCPUs (Intel Xeon).", "Our DFT code, r²SCAN single point, 3 runs (16 atoms): from 24 s (140 k-points, spin-polarised, light settings) to 44 s (378 k-points) on 16 vCPUs (Intel Xeon), summing to 92 s.", "Our DFT code, r²SCAN relaxation (16 atoms, 180 k-points, 4 steps): 15 s on 16 vCPUs (AMD EPYC).", "Our DFT code, r²SCAN single point with band energies (16 atoms, 180 k-points, bands at 179 k-points): 36 s on 16 vCPUs (Intel Xeon).", "Our DFT code, r²SCAN single point with density of states (16 atoms, 72 k-points, 576-point k-mesh for the density of states): 26 s on 16 vCPUs (Intel Xeon).", "Our DFT code, r²SCAN+SOC single point with density of states (16 atoms, 72 k-points, 576-point k-mesh for the density of states): 1.8 min on 16 vCPUs (Intel Xeon).", "Together these used 81 vCPU-minutes."]}}